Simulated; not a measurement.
{"formula": "GdNiO3", "space_group": "Pnma", "property": "plasma frequency and Fermi velocity", "method": {"name": "r²SCAN+U (U = 2.4 eV on Ni)", "program": "The DFT code and BoltzTraP2 26.3.1", "known_error": "In our tests on 28 metals, its plasma frequencies missed the measured ones by 13% in the median and were mostly too high, most of all in the magnets Fe and FeSn, at 1.7 and 2.6 times the measured."}, "notes": ["These figures depend on the U, and this method can leave a real Mott insulator metallic.", "These are the figures of the magnetic order that is given, and can change much with that order.", "The remaining notes are on the crystal's structure and ground state.", "r²SCAN+U can choose the wrong magnetic order, or give one to a crystal that really has none."], "caution": "Some of these results are doubtful; see the notes after them.", "values": {"plasma_frequency_eV": null, "rms_fermi_velocity_1e5_m_per_s": null, "resistivity_times_mean_free_path_1e-16_ohm_m2": null, "spin_polarisation_of_current_percent": null}, "structure": {"cell": {"a": 5.499, "b": 7.503, "c": 5.261}, "sites": [["Gd", "4c", 0.0644, 0.25, 0.4843], ["Ni", "4a", 0, 0, 0], ["O", "4c", 0.4779, 0.25, 0.5903], ["O", "8d", 0.2014, 0.5468, 0.702]], "relaxed_in": "r²SCAN+U (U = 2.4 eV on Ni)", "starting_structure": "a calculated one from the Materials Project"}, "ground_state": {"method": "r²SCAN+U", "program": "dft", "energy_above_hull_meV_per_atom": 0, "magnetic_order": "ferromagnetic", "kind_of_order_is_decided_in_this_method": false}, "notes_on_the_results": {"notes": ["BoltzTraP2 interpolated the bands from 2925 irreducible k-points. The sums over the Fermi surface are at 300 K, without spin–orbit coupling. The plasma frequency is Drude's, unscreened. All electrons are taken to have one mean free path λ, which isn't calculated. Correlations that make electrons heavier are left out. The figures below failed a check, so they are only a guide, and aren't given as values.", "The plasma frequency is 2.43 eV along b, 2.30 along a and 2.22 along c, with a root mean square of 2.32. The root-mean-square velocity is 4.18 × 10⁵ m/s.", "The resistivity times λ is 37.4 × 10⁻¹⁶ Ω m² along b, 42.4 along a and 45.4 along c, with a harmonic mean of 41.4.", "The mean plasma frequency is 2.32 eV for the majority spin and 0.00 eV for the minority spin, which add in squares. In these sums the two spins have 0.13 and 0.00 states per eV and atom. With one relaxation time, the current's spin polarisation is 100%, in favour of the majority spin.", "These figures aren't settled: between the two densest k-meshes that were used, the lowest, the middle and the highest plasma frequency differ by 0.15, 0.14 and 0.16 eV, and their root mean square by 7%.", "A check of the slopes at some points suggests that the interpolation makes the plasma frequency about 6% too low.", "The remaining notes are on the crystal's structure and ground state.", "Learned potentials relaxed some other structures of this formula and put them higher, and DFT didn't calculate them, so one may still be lower.", "The magnetic order is undecided, since the lowest states are too close to rank with confidence.", "The crystal comes out as a metal with its U, which suits insulators: a U favours moments, and an order of charges or orbitals that would open a gap can be missed."]}, "run_times": {"this_property": ["r²SCAN+U single point with band energies, 27 runs (20 atoms, 400 k-points, spin-polarised): from 91 s (bands at 160 k-points) to 4.1 min (bands at 266 k-points) on 16 vCPUs, summing to 62 min.", "BoltzTraP2, band interpolation and Boltzmann transport, 5 runs (20 atoms, 8 bands): from 3 s (175 irreducible k-points) to 51 s (2,925 irreducible k-points) on 4 vCPUs, summing to 73 s.", "Together these used 16 vCPU-hours."]}}